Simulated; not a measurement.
{"formula": "Rb3Y3PuTe8", "space_group": "R-3m", "property": "magnetic ground state among collinear orders", "method": {"name": "r²SCAN+rVV10", "program": "dft", "known_error": "On compounds of Ce, Yb and the actinides in our tests, it told rightly whether a magnet has a net moment or is an antiferromagnet in 29 of 41, and gave moments to 30 of 43 that have no magnetic order."}, "notes": ["The moments are spins alone, and a site's is that within a sphere whose radius is about 0.4 of its atom's shortest bond.", "A label such as Te2 counts that element's sites, in the structure's order.", "The values with spin–orbit coupling rest on a further run, with no atom moved and the spins started along c. All the others leave it out. A small change in an actinide's spin doesn't show that the coupling matters little.", "A partly filled 5f shell has several states in r²SCAN, and a calculation can end in one that is up to 0.1 eV per atom above the lowest, with another gap and another ranking of the magnetic orders.", "The moments on plutonium are the spins alone, without the orbital moment, which opposes the spin and is usually as large or larger. The real moments on plutonium, and their order, may be quite different, or they may vanish. With five 5f electrons plutonium's real moment is about 1 μB at most, and with six it is zero, so a larger spin here doesn't mean a larger real moment.", "The ground state's band edges weren't searched for again with spin–orbit coupling, so its gap with that may be too wide. The ground state's two gaps alone don't show whether spin–orbit coupling has inverted the bands.", "With spin–orbit coupling a gap in r²SCAN+rVV10 is usually too narrow, unless the bands are inverted, so it needn't be nearer the real one than the gap without."], "caution": "Some of these results are doubtful; see the notes after them.", "values": {"magnetic_order": "antiferromagnetic", "kind_of_order_is_decided_in_this_method": false, "net_moment_μB_per_formula_unit": 0.0, "site_moments_μB": {"Pu": [4.6, -4.6], "Te2": [0.07, -0.07]}, "with_spin_orbit": {"sizes_of_spin_moments_μB": {"Pu": 4.38}}, "without_it_on_the_same_k_points": {"sizes_of_spin_moments_μB": {"Pu": 4.6}}, "list_of_orders_from_another_structure_or_filling": [{"order": "the ground state's order (spins opposed in 2/3 of the Pu–Pu pairs at 8.91 Å and 2/3 at 9.95 Å)", "energy_meV_per_magnetic_atom": -149}, {"order": "spins opposed in 2/3 of the Pu–Pu pairs at 8.91 Å and 1/3 at 9.95 Å", "energy_meV_per_magnetic_atom": -148}, {"order": "spins opposed in none of the Pu–Pu pairs at 8.91 Å and all at 9.95 Å", "energy_meV_per_magnetic_atom": -1.9}, {"order": "parallel spins", "energy_meV_per_magnetic_atom": 0}]}, "structure": {"cell": {"a": 8.873, "c": 25.683}, "sites": [["Rb", "9d", 0.5, 0, 0.5], ["Y", "9e", 0.5, 0, 0], ["Pu", "3a", 0, 0, 0], ["Te", "6c", 0, 0, 0.266], ["Te", "18h", 0.167, 0.833, 0.0668]], "relaxed_in": "r²SCAN+rVV10", "starting_structure": "a calculated one from the Alexandria database"}, "ground_state": {"method": "r²SCAN+rVV10", "program": "dft", "energy_above_hull_meV_per_atom": 44}, "notes_on_the_results": {"notes": ["Its opposed spins lie so far apart that its lead over parallel ones probably comes from another filling of the orbitals, and not from their coupling, so the kind of order isn't decided.", "By their coarse meshes of k-points, the list's energies can be several meV off.", "Spins are opposed in 2/3 of the Pu–Pu pairs at 8.87 Å and in 2/3 at 9.98 Å. The spins form alternating (012) layers, 6.6 Å apart. With its spins parallel, the net moment is 4.00 μB per formula unit, which counts the spin outside the spheres too.", "This is the lowest state found from four collinear starts. The list's distances and energies, per Pu, are from rougher runs with fewer k-points, on the structure to which parallel spins first relaxed. With the two compared states relaxed and with the full k-points, this state lies 15.3 meV per Pu below parallel spins.", "Parallel spins gain 140 meV per Pu by a distortion that changes the crystal's symmetry, to which an opposed order led, and the comparison allows for that. Much of that gain may come from another filling of the f orbitals, and not from the atoms' moves.", "In its magnetic order, a distortion strains the crystal by up to 0.3%, which is averaged out in the structure that is given.", "The list is from before parallel spins gained 140 meV per Pu, so its differences hold much of that gain, and aren't couplings of the spins.", "In r²SCAN+rVV10, a gap as narrow as this crystal's is often half the real one, or less."]}}